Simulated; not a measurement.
{"formula": "Pd2HfSn", "space_group": "Fm-3m", "property": "surface energy and work function", "of": {"face": "(1 1 0)", "termination": "Pd2HfSn, with Pd2HfSn at 2.32 Å beneath it as cut"}, "method": {"name": "r²SCAN on a slab", "program": "dft", "known_error": "In our r²SCAN tests, work functions were 0.2 eV too low on average and up to 0.7 (37 faces of 16 crystals), and five elements' mean surface energies within 21% of measurement; compounds' are untested."}, "notes": ["The surface stress is rough: in our test on one face of a metal, it went from 0.8 to 1.9 N/m with the mesh and the thickness.", "The cut breaks 13.1 Hf–Sn (3.28 Å), 13.1 Pd–Hf (2.84 Å), 13.1 Pd–Pd (3.28 Å) and 13.1 Pd–Sn (2.84 Å) bonds per nm², for the two new faces together.", "The slab is bare and stoichiometric. A learned potential (PET-OMat) chose its cut and starting positions, from which r²SCAN relaxed it, with its middle held. A reconstruction may have been missed, and no other thickness was tried.", "The values leave out spin–orbit coupling."], "structure": {"cell": {"a": 6.56}, "sites": [["Pd", "8c", 0.25, 0.25, 0.25], ["Hf", "4a", 0, 0, 0], ["Sn", "4b", 0.5, 0.5, 0.5]], "relaxed_in": "r²SCAN", "starting_structure": "a calculated one from the Materials Cloud three-dimensional crystals database, as copied in the data set Massive Atomic Diversity", "slab": {"atoms": 28, "thickness_A": 16.2, "surface_cell": {"a": 4.64, "b": 6.56, "gamma": 90.0}}}, "values": {"surface_energy_J_per_m2": 1.38, "work_function_eV": 4.31, "tensile_surface_stress_averaged_over_directions_N_per_m": 2.5, "outer_atoms_move_out_from_slab_middle_A": {"Pd": -0.12, "Hf": -0.06, "Sn": 0.12}}, "ground_state": {"method": "r²SCAN", "program": "dft", "energy_above_hull_meV_per_atom": 59, "magnetic_order": "none"}, "run_times": {"this_property": ["The learned potential PET-OMat, first guess at the structure, which DFT may not use (4 atoms): 11 s on 4 vCPUs (AMD EPYC).", "The learned potential PET-OMat, screening and relaxations of candidate slabs, 3 runs (at most 112 atoms): from 35 s (1 face) to 1.7 min (8 faces) on 16 vCPUs, summing to 3.1 min.", "r²SCAN relaxation in a fixed cell, 5 runs (cell with vacuum): from 19 s (16 atoms, 64 k-points, 6 steps) to 80 s (40 atoms, 36 k-points, 6 steps) on 16 vCPUs (AMD EPYC), summing to 3.4 min.", "r²SCAN single point, 5 runs: from 32 s (20 atoms, 144 k-points, cell with vacuum) to 73 s (40 atoms, 81 k-points, cell with vacuum) on 16 vCPUs (AMD EPYC), summing to 4.0 min.", "r²SCAN single point, 5 runs: from 50 s (4 atoms, 2,592 k-points) to 1.7 min (4 atoms, 3,024 k-points) on 4 vCPUs (AMD EPYC), summing to 6.1 min.", "Together these used 3.2 vCPU-hours.", "These runs were for 5 cuts of its faces together."]}}